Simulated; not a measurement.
{"formula": "Pb3GeO5", "space_group": "P2_1", "property": "infrared spectrum", "method": {"name": "r²SCAN, from the harmonic vibrations at Γ and the Born charges", "program": "dft", "known_error": "In our tests of r²SCAN on 200 measured infrared and Raman lines of 41 crystals, half of the frequencies were within 1.6% and nine in ten within 7%, soft ones worst, but no intensity was compared with a measurement."}, "notes": ["By symmetry, the optical modes are 26A + 25B, seen in both Raman and infrared spectra.", "Only a few kinds of bond are examined in naming a mode's motion, so it may also stretch others.", "The lines are at their harmonic, transverse frequencies. Stability away from Γ wasn't calculated. Intensities are areas, averaged over directions and for a mole of the formula as it's written. A relative one has the largest as 100. Brackets give the direction of the field that is absorbed. Only the main shares of the kinetic energy are given.", "r²SCAN can greatly overstate the polar distortion of a salt of Pb or Bi, and the frequencies and the static permittivity may then be well off.", "The values leave out spin–orbit coupling.", "The remaining notes are on the crystal's structure and ground state.", "The gap in r²SCAN is typically 20 to 30% too narrow, by our tests.", "With spin–orbit coupling a gap in r²SCAN is usually too narrow, so it needn't be nearer the real one than the gap without."], "caution": "The crystal's structure or ground state is in some doubt; see the notes after the results.", "values": {"infrared_active_lines": 51, "strongest_line_cm-1": 663, "its_intensity_km_per_mol": 873, "total_intensity_km_per_mol": 7201, "highest_polar_longitudinal_frequency_cm-1": 765, "lines": [{"frequency_cm-1": 31, "symmetry": "A (∥ b)", "relative_intensity": 0, "raman_active": true, "kinetic_energy": "Pb 82%"}, {"frequency_cm-1": 37, "symmetry": "A (∥ b)", "relative_intensity": 0, "raman_active": true, "kinetic_energy": "Pb 92%"}, {"frequency_cm-1": 48, "symmetry": "B (⊥ b)", "relative_intensity": 1, "raman_active": true, "kinetic_energy": "Pb 95%"}, {"frequency_cm-1": 54, "symmetry": "A (∥ b)", "relative_intensity": 0, "raman_active": true, "kinetic_energy": "Pb 97%"}, {"frequency_cm-1": 55, "symmetry": "B (⊥ b)", "relative_intensity": 0, "raman_active": true, "kinetic_energy": "Pb 79%, O 16%"}, {"frequency_cm-1": 59, "symmetry": "B (⊥ b)", "relative_intensity": 10, "raman_active": true, "kinetic_energy": "Pb 82%"}, {"frequency_cm-1": 71, "symmetry": "A (∥ b)", "relative_intensity": 0, "raman_active": true, "kinetic_energy": "Pb 89%"}, {"frequency_cm-1": 71, "symmetry": "B (⊥ b)", "relative_intensity": 2, "raman_active": true, "kinetic_energy": "Pb 91%"}, {"frequency_cm-1": 77, "symmetry": "A (∥ b)", "relative_intensity": 0, "raman_active": true, "kinetic_energy": "Pb 90%"}, {"frequency_cm-1": 80, "symmetry": "A (∥ b)", "relative_intensity": 0, "raman_active": true, "kinetic_energy": "Pb 80%, O 17%"}, {"frequency_cm-1": 84, "symmetry": "B (⊥ b)", "relative_intensity": 0, "raman_active": true, "kinetic_energy": "Pb 77%, O 19%"}, {"frequency_cm-1": 88, "symmetry": "A (∥ b)", "relative_intensity": 0, "raman_active": true, "kinetic_energy": "Pb 53%, O 31%, Ge 16%"}, {"frequency_cm-1": 92, "symmetry": "B (⊥ b)", "relative_intensity": 8, "raman_active": true, "kinetic_energy": "Pb 47%, O 39%"}, {"frequency_cm-1": 109, "symmetry": "A (∥ b)", "relative_intensity": 2, "raman_active": true, "kinetic_energy": "Pb 70%, O 26%"}, {"frequency_cm-1": 111, "symmetry": "B (⊥ b)", "relative_intensity": 6, "raman_active": true, "kinetic_energy": "Pb 71%, O 23%"}, {"frequency_cm-1": 116, "symmetry": "A (∥ b)", "relative_intensity": 2, "raman_active": true, "kinetic_energy": "Pb 58%, O 36%"}, {"frequency_cm-1": 122, "symmetry": "B (⊥ b)", "relative_intensity": 23, "raman_active": true, "kinetic_energy": "Pb 58%, O 31%"}, {"frequency_cm-1": 128, "symmetry": "B (⊥ b)", "relative_intensity": 23, "raman_active": true, "kinetic_energy": "Pb 53%, O 31%, Ge 16%"}, {"frequency_cm-1": 144, "symmetry": "A (∥ b)", "relative_intensity": 3, "raman_active": true, "kinetic_energy": "Pb 49%, O 30%, Ge 21%"}, {"frequency_cm-1": 155, "symmetry": "B (⊥ b)", "relative_intensity": 25, "raman_active": true, "kinetic_energy": "O 46%, Pb 33%, Ge 22%"}, {"frequency_cm-1": 159, "symmetry": "A (∥ b)", "relative_intensity": 3, "raman_active": true, "kinetic_energy": "O 61%, Ge 29%"}, {"frequency_cm-1": 175, "symmetry": "B (⊥ b)", "relative_intensity": 9, "raman_active": true, "kinetic_energy": "O 81%", "motion": "turns GeO₄ groups"}, {"frequency_cm-1": 184, "symmetry": "A (∥ b)", "relative_intensity": 11, "raman_active": true, "kinetic_energy": "O 44%, Ge 39%, Pb 17%", "motion": "shifts GeO₄ groups"}, {"frequency_cm-1": 190, "symmetry": "B (⊥ b)", "relative_intensity": 13, "raman_active": true, "kinetic_energy": "Ge 59%, O 27%", "motion": "shifts GeO₄ groups"}, {"frequency_cm-1": 191, "symmetry": "A (∥ b)", "relative_intensity": 5, "raman_active": true, "kinetic_energy": "O 89%", "motion": "turns GeO₄ groups"}, {"frequency_cm-1": 214, "symmetry": "A (∥ b)", "relative_intensity": 0, "raman_active": true, "kinetic_energy": "O 80%, Ge 15%", "motion": "turns GeO₄ groups"}, {"frequency_cm-1": 228, "symmetry": "B (⊥ b)", "relative_intensity": 2, "raman_active": true, "kinetic_energy": "O 93%", "motion": "turns GeO₄ groups"}, {"frequency_cm-1": 241, "symmetry": "A (∥ b)", "relative_intensity": 12, "raman_active": true, "kinetic_energy": "O 88%"}, {"frequency_cm-1": 252, "symmetry": "B (⊥ b)", "relative_intensity": 24, "raman_active": true, "kinetic_energy": "O 89%"}, {"frequency_cm-1": 277, "symmetry": "A (∥ b)", "relative_intensity": 2, "raman_active": true, "kinetic_energy": "O 88%", "motion": "bends GeO₄ groups"}, {"frequency_cm-1": 290, "symmetry": "B (⊥ b)", "relative_intensity": 15, "raman_active": true, "kinetic_energy": "O 89%", "motion": "bends GeO₄ groups"}, {"frequency_cm-1": 314, "symmetry": "A (∥ b)", "relative_intensity": 0, "raman_active": true, "kinetic_energy": "O 83%, Ge 16%", "motion": "bends GeO₄ groups"}, {"frequency_cm-1": 331, "symmetry": "B (⊥ b)", "relative_intensity": 39, "raman_active": true, "kinetic_energy": "O 70%, Ge 29%", "motion": "bends GeO₄ groups"}, {"frequency_cm-1": 341, "symmetry": "A (∥ b)", "relative_intensity": 0, "raman_active": true, "kinetic_energy": "O 78%, Ge 20%", "motion": "bends GeO₄ groups"}, {"frequency_cm-1": 345, "symmetry": "B (⊥ b)", "relative_intensity": 62, "raman_active": true, "kinetic_energy": "O 76%, Ge 23%", "motion": "bends GeO₄ groups"}, {"frequency_cm-1": 356, "symmetry": "A (∥ b)", "relative_intensity": 5, "raman_active": true, "kinetic_energy": "O 91%", "motion": "bends GeO₄ groups"}, {"frequency_cm-1": 367, "symmetry": "B (⊥ b)", "relative_intensity": 37, "raman_active": true, "kinetic_energy": "O 96%", "motion": "bends GeO₄ groups"}, {"frequency_cm-1": 378, "symmetry": "A (∥ b)", "relative_intensity": 48, "raman_active": true, "kinetic_energy": "O 85%", "motion": "bends GeO₄ groups"}, {"frequency_cm-1": 380, "symmetry": "B (⊥ b)", "relative_intensity": 15, "raman_active": true, "kinetic_energy": "O 90%", "motion": "stretches Pb–O"}, {"frequency_cm-1": 389, "symmetry": "A (∥ b)", "relative_intensity": 22, "raman_active": true, "kinetic_energy": "O 84%", "motion": "bends GeO₄ groups"}, {"frequency_cm-1": 417, "symmetry": "B (⊥ b)", "relative_intensity": 42, "raman_active": true, "kinetic_energy": "O 94%", "motion": "bends GeO₄ groups"}, {"frequency_cm-1": 449, "symmetry": "A (∥ b)", "relative_intensity": 72, "raman_active": true, "kinetic_energy": "O 96%", "motion": "stretches Pb–O"}, {"frequency_cm-1": 514, "symmetry": "B (⊥ b)", "relative_intensity": 14, "raman_active": true, "kinetic_energy": "O 96%", "motion": "stretches Pb–O"}, {"frequency_cm-1": 661, "symmetry": "A (∥ b)", "relative_intensity": 4, "raman_active": true, "kinetic_energy": "O 85%, Ge 15%", "motion": "stretches Ge–O antisymmetrically"}, {"frequency_cm-1": 663, "symmetry": "B (⊥ b)", "relative_intensity": 100, "raman_active": true, "kinetic_energy": "O 86%", "motion": "stretches Ge–O antisymmetrically"}, {"frequency_cm-1": 688, "symmetry": "B (⊥ b)", "relative_intensity": 79, "raman_active": true, "kinetic_energy": "O 85%, Ge 15%", "motion": "stretches Ge–O antisymmetrically"}, {"frequency_cm-1": 690, "symmetry": "A (∥ b)", "relative_intensity": 9, "raman_active": true, "kinetic_energy": "O 84%, Ge 16%", "motion": "stretches Ge–O antisymmetrically"}, {"frequency_cm-1": 703, "symmetry": "A (∥ b)", "relative_intensity": 63, "raman_active": true, "kinetic_energy": "O 84%, Ge 16%", "motion": "stretches Ge–O antisymmetrically"}, {"frequency_cm-1": 738, "symmetry": "B (⊥ b)", "relative_intensity": 1, "raman_active": true, "kinetic_energy": "O 79%, Ge 21%", "motion": "stretches Ge–O antisymmetrically"}, {"frequency_cm-1": 754, "symmetry": "A (∥ b)", "relative_intensity": 6, "raman_active": true, "kinetic_energy": "O 99%", "motion": "stretches Ge–O symmetrically"}, {"frequency_cm-1": 759, "symmetry": "B (⊥ b)", "relative_intensity": 6, "raman_active": true, "kinetic_energy": "O 99%", "motion": "stretches Ge–O symmetrically"}]}, "structure": {"cell": {"a": 5.314, "b": 10.552, "c": 5.543, "beta": 93.17}, "sites": [["Pb", "2a", 0.0058, 0, 0.019], ["Pb", "2a", 0.0146, 0.7332, 0.4953], ["Pb", "2a", 0.476, 0.2487, 0.0526], ["Ge", "2a", 0.4758, 0.0082, 0.5536], ["O", "2a", 0.1248, 0.6936, 0.8933], ["O", "2a", 0.2, 0.5434, 0.4029], ["O", "2a", 0.3332, 0.0691, 0.8109], ["O", "2a", 0.3296, 0.0904, 0.3058], ["O", "2a", 0.4265, 0.8446, 0.5323]], "relaxed_in": "r²SCAN", "starting_structure": "a measured one from the Crystallography Open Database"}, "ground_state": {"method": "r²SCAN", "program": "dft", "energy_above_hull_meV_per_atom": 0, "magnetic_order": "none"}, "notes_on_the_results": {"notes": ["The Born charges, as means over directions and each element's atoms, are 2.98 for Pb, 3.64 for Ge and −2.52 for O. A line's dipole needn't follow from the mean Born charges, since their principal values run from 2.48 to 3.74 for Pb and from −3.74 to −1.49 for O.", "The remaining notes are on the crystal's structure and ground state.", "Learned potentials relaxed some other structures of this formula and put them higher, and DFT didn't calculate them, so one may still be lower."]}, "run_times": {"this_property": ["r²SCAN DFPT Γ-point phonons, permittivity and Born charges with their ground state (18 atoms, 48 k-points, further k-points of its own for the field's response): 83 s on 16 vCPUs (AMD EPYC)."]}}